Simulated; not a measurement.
{"formula": "KScO2", "space_group": "R-3m", "property": "infrared spectrum", "method": {"name": "r²SCAN, from the harmonic vibrations at Γ and the Born charges", "program": "dft", "known_error": "In our tests of r²SCAN on 200 measured infrared and Raman lines of 41 crystals, half of the frequencies were within 1.6% and nine in ten within 7%, soft ones worst, but no intensity was compared with a measurement."}, "notes": ["By symmetry, the optical modes are A1g + Eg, seen in Raman spectra alone; and 2A2u + 2Eu, seen in infrared spectra alone.", "Only a few kinds of bond are examined in naming a mode's motion, so it may also stretch others.", "The lines are at their harmonic, transverse frequencies. Stability away from Γ wasn't calculated. Intensities are areas, averaged over directions and for a mole of the formula as it's written. A relative one has the largest as 100, and is null where symmetry forbids the line. Brackets give the direction of the field that is absorbed. Only the main shares of the kinetic energy are given.", "The remaining notes are on the crystal's structure and ground state.", "The gap in r²SCAN is typically 20 to 30% too narrow, by our tests."], "values": {"infrared_active_lines": 4, "strongest_line_cm-1": 275, "its_intensity_km_per_mol": 2481, "total_intensity_km_per_mol": 3105, "highest_polar_longitudinal_frequency_cm-1": 615, "lines": [{"frequency_cm-1": 128, "symmetry": "Eu (⊥ c)", "relative_intensity": 0, "raman_active": false, "kinetic_energy": "K 65%, Sc 29%"}, {"frequency_cm-1": 237, "symmetry": "A2u (∥ c)", "relative_intensity": 9, "raman_active": false, "kinetic_energy": "K 63%, O 28%"}, {"frequency_cm-1": 275, "symmetry": "Eu (⊥ c)", "relative_intensity": 100, "raman_active": false, "kinetic_energy": "O 66%, Sc 32%", "motion": "stretches Sc–O"}, {"frequency_cm-1": 374, "symmetry": "Eg", "relative_intensity": null, "raman_active": true, "kinetic_energy": "O 100%", "motion": "stretches Sc–O"}, {"frequency_cm-1": 481, "symmetry": "A2u (∥ c)", "relative_intensity": 16, "raman_active": false, "kinetic_energy": "Sc 52%, O 45%", "motion": "stretches Sc–O"}, {"frequency_cm-1": 534, "symmetry": "A1g", "relative_intensity": null, "raman_active": true, "kinetic_energy": "O 100%"}]}, "structure": {"cell": {"a": 3.213, "c": 18.314}, "sites": [["K", "3a", 0, 0, 0], ["Sc", "3b", 0, 0, 0.5], ["O", "6c", 0, 0, 0.226]], "relaxed_in": "r²SCAN", "starting_structure": "a calculated one from the Materials Project"}, "ground_state": {"method": "r²SCAN", "program": "dft", "energy_above_hull_meV_per_atom": 0, "magnetic_order": "none"}, "notes_on_the_results": {"notes": ["The Born charges, as means over directions and each element's atoms, are 1.24 for K, 3.53 for Sc and −2.38 for O. A line's dipole needn't follow from the mean Born charges, since their principal values run from 1.03 to 1.65 for K and from 2.19 to 4.20 for Sc."]}, "run_times": {"this_property": ["r²SCAN DFPT Γ-point phonons, permittivity and Born charges with their ground state (4 atoms, 196 k-points, further k-points of its own for the field's response): 13 s on 4 vCPUs (AMD EPYC)."]}}